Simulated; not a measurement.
{"formula": "Rb3CoO2", "space_group": "Pnma", "property": "band gap", "method": {"name": "HSE06, without phonons or spin–orbit coupling", "program": "dft", "known_error": "In our tests on 44 magnetic insulators of 3d metals, HSE06 missed the measured gap, mostly an edge of absorption, by 0.7 eV on average, and was usually too wide."}, "notes": ["HSE06's band edges were sought on its k-mesh, at points where the ground state's bands lie at or near their edges, and where its own levels pointed to a narrower gap. So a place that symmetry doesn't fix is usually taken from those bands, and is only rough.", "Excitations within a partly filled d shell can absorb light far below this gap.", "Coordinates of k are in the reciprocal axes of the conventional cell.", "The remaining notes are on the crystal's structure and ground state.", "r²SCAN can choose the wrong magnetic order, or give one to a crystal that really has none."], "structure": {"cell": {"a": 12.318, "b": 7.671, "c": 6.193}, "sites": [["Rb", "4c", 0.1022, 0.25, 0.2227], ["Rb", "8d", 0.1367, 0.0007, 0.6848], ["Co", "4c", 0.3808, 0.25, 0.6952], ["O", "4c", 0.2851, 0.25, 0.4862], ["O", "4c", 0.4703, 0.25, 0.9139]], "relaxed_in": "r²SCAN", "starting_structure": "a measured one from the Crystallography Open Database"}, "values": {"band_gap_eV": 2.75, "gap_type": "indirect, but nearly direct", "valence_top_at": "zone-boundary point k = (0, 0.5, 0.5)", "conduction_bottom_at": "near k = (0, 0.4, 0.17)", "least_direct_gap_eV": 2.77, "least_direct_gap_at": "near k = (0, 0.4, 0.17)"}, "ground_state": {"method": "r²SCAN", "program": "dft", "energy_above_hull_meV_per_atom": 0, "band_gap_eV": 1.45, "magnetic_order": "antiferromagnetic"}, "run_times": {"this_property": ["HSE06 single point with band energies (24 atoms, 18 k-points, bands at 8 k-points, spin-polarised): 2.8 min on 32 vCPUs (AMD EPYC)."]}}